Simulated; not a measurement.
{"formula": "Li2UMo2O10", "space_group": "P-1", "property": "effective masses", "method": {"name": "r²SCAN without spin–orbit coupling or phonons, as the bare bands' conductivity masses, averaged over each edge's carriers at 300 K", "program": "The DFT code and BoltzTraP2 26.3.1"}, "notes": ["A carrier's mass is the harmonic mean over directions.", "The distance to the next band is the least at one k-point, among the states within 0.1 eV of the edge.", "A density-of-states mass gives the effective density of states at 300 K, and can lie under the conductivity mass where a band isn't parabolic.", "Values are capped at 50 mₑ. A heavier mass is only rough, and the interpolation's noise can make it far too light.", "In reality an actinide's 5f bands are much changed by spin–orbit coupling and by correlation, which are left out, so the figures for any edge that is made of them are only a rough guide.", "Coordinates of k are in the reciprocal axes of the conventional cell.", "The remaining notes are on the crystal's structure and ground state.", "Where empty 5f levels set the gap, that in r²SCAN can be far narrower than a hybrid functional's, and we haven't tested it against measurement.", "With spin–orbit coupling a gap in r²SCAN is usually too narrow, so it needn't be nearer the real one than the gap without."], "caution": "Some of these results are doubtful; see the notes after them.", "values": {"electron_mass_mₑ": "over 50", "electron_masses_by_direction_mₑ": {"at 2° from a": "over 50", "at 17° from b": "over 50", "at 4° from the normal to the ab plane": "over 50"}, "electron_density_of_states_mass_mₑ": 37, "effective_density_of_conduction_states_at_300_K_per_cm3": 5.7e+21, "conduction_bottom_at": "zone-boundary point k = (0.5, 0, −0.5)", "distance_to_the_next_conduction_band_eV": 0.14, "hole_mass_mₑ": 15, "hole_masses_by_direction_mₑ": {"at 7° from b": 11, "at 15° from the normal to the bc plane": 14, "at 5° from the normal to the ab plane": 27}, "hole_density_of_states_mass_mₑ": 15, "effective_density_of_valence_states_at_300_K_per_cm3": 1.4e+21, "valence_top_at": "zone-boundary point k = (0.5, −0.5, 0.5)", "distance_to_the_next_valence_band_eV": 0.22}, "structure": {"cell": {"a": 5.391, "b": 5.814, "c": 8.241, "alpha": 108.1, "beta": 100.44, "gamma": 104.6}, "sites": [["Li", "2i", 0.4768, 0.2148, 0.4263], ["U", "1a", 0, 0, 0], ["Mo", "2i", 0.0813, 0.3459, 0.6949], ["O", "2i", 0.0235, 0.6256, 0.8243], ["O", "2i", 0.2085, 0.2072, 0.8439], ["O", "2i", 0.2215, 0.8724, 0.4555], ["O", "2i", 0.3043, 0.4316, 0.5777], ["O", "2i", 0.31, 0.061, 0.1593]], "relaxed_in": "r²SCAN", "starting_structure": "a measured one from the Crystallography Open Database"}, "ground_state": {"method": "r²SCAN", "program": "dft", "energy_above_hull_meV_per_atom": 0, "magnetic_order": "none"}, "notes_on_the_results": {"notes": ["The conduction band comes within 0.02 eV of its bottom at the zone-boundary point k = (0.5, −0.5, 0.5) too.", "Electrons, whose edge lies at the zone-boundary point k = (0.5, 0, −0.5): 360 mₑ at 2° from a, 1400 at 17° from b and 5800 at 4° from the normal to the ab plane, with a harmonic mean of 830. Their band comes within 0.02 eV of that edge at the zone-boundary point k = (0.5, −0.5, 0.5), where the gap counts as direct. Their density-of-states mass, with all bands and valleys, is 37.2 mₑ. At the edge's own wavevector, the next band lies 0.16 eV higher. Among the states within 0.1 eV of the edge, that vertical distance falls to about 0.14 eV.", "HSE06 puts the conduction bottom at zone-boundary point k = (0, 0, 0.5), so the electrons' masses may differ from these.", "HSE06 puts the valence top at zone-boundary point k = (0.5, −0.5, 0), so the holes' masses may differ from these."], "on_the_method": {"known_error": "We have no test on bands as narrow as its electrons' and holes', whose masses depend strongly on the functional, and whose real carriers often hop as small polarons."}}, "run_times": {"this_property": ["r²SCAN single point with band energies, 4 runs (15 atoms, 60 k-points): from 9 s (bands at 136 k-points) to 15 s (bands at 320 k-points) on 16 vCPUs (AMD EPYC), summing to 48 s.", "r²SCAN single point with band energies (15 atoms, 60 k-points, bands at 1 k-point): 13 s on 4 vCPUs (AMD EPYC).", "BoltzTraP2, band interpolation and Boltzmann transport (15 atoms, 8 bands, 240 irreducible k-points): 6 s on 4 vCPUs (AMD EPYC).", "Together these used 14 vCPU-minutes."]}}